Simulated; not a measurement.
{"formula": "SrLa2Zn2Ga2", "space_group": "R-3m", "property": "Bader charges", "method": {"name": "r²SCAN, with Bader's analysis of the density", "program": "our DFT code", "known_error": "In our tests on over 100 crystals, our DFT code's and VASP's mean charges of an element differed by 0.01 e in the median, and by about 0.3 e at most, in perchlorates, where our DFT code's match a calculation with all the electrons."}, "notes": ["A Bader charge is not an oxidation state: in a salt it's usually smaller, and in an alloy it also counts how the atoms share the space.", "Our own script averages the atoms' charges, and gives any maximum of the density on a bond between two like atoms of a non-metal or metalloid to those atoms.", "Electrons between the atoms, as in an electride, count as an atom's unless the density has a maximum there."], "structure": {"cell": {"a": 4.513, "c": 29.617}, "sites": [["Sr", "3a", 0, 0, 0], ["La", "6c", 0, 0, 0.1372], ["Zn", "6c", 0, 0, 0.4124], ["Ga", "6c", 0, 0, 0.2561]], "relaxed_in": "r²SCAN", "starting_structure": "a calculated one from the Alexandria database"}, "values": {"mean_charges_e": {"Sr": 1.39, "La": 0.88, "Zn": -0.55, "Ga": -1.02}, "mean_basin_volumes_Å3": {"Sr": 21.5, "La": 25.2, "Zn": 23.2, "Ga": 27.9}}, "ground_state": {"method": "r²SCAN", "program": "our DFT code", "energy_above_hull_meV_per_atom": 71, "magnetic_order": "none"}, "run_times": {"this_property": ["Our DFT code, r²SCAN single point with Bader charges (7 atoms, 578 k-points): 49 s on 4 vCPUs (Intel Xeon)."]}}